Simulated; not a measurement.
{"material": "amorphous As₁₇Ge₁₆Se₆₇", "family": "infrared chalcogenide glasses", "design": {"base": "Se", "second": "As", "second_percent": 17, "third": "Ge", "third_percent": 16, "fourth": null, "fourth_percent": 0}, "nominal_atomic_percent": {"As": 17.0, "Ge": 16.0, "Se": 67.0}, "method": "One cell of this glass, which learned potentials quenched from the melt and DFT then relaxed. One cell's values scatter about the glass's. The melts were cooled under a load, which was chosen to bring six trial glasses near their measured densities. So fast a quench leaves more disorder than a real glass has, and the composition may really crystallise or unmix. VASP then calculated the cells in r²SCAN+rVV10 at one k-point, without spin. A cell counts as relaxed if no force is over 0.15 eV/Å. A learned potential proposes how the ions follow a strain or a field, and directions in which it slides are pinned. That can leave one cell's modulus a fifth too high. The moduli are Voigt's averages, an upper bound. Neighbours are counted within 0.4 Å of the sum of their covalent radii but not across four-membered rings, and their means are over the atoms. The mean bond length averages each kind of bond's median. The formation energy is from the elements' crystals and molecules, whose runs had their own cutoff and k-meshes, with no correction. The electrons' responses are plain r²SCAN's. The spectrum is of independent electrons on a finer mesh, with the empty bands raised by HSE06's shift. Tauc's line is fitted where α is 100,000 to 400,000 per cm. The index is at 1550 nm, from that spectrum alone. The index leaves out the defects' absorption, below the Tauc gap or under 0.25 eV in r²SCAN. A nearly gapless cell's index can be a fifth from the others'.", "check_against_measurements": {"summary": "Against measurements on chalcogenide films and glasses, this method's mean error, and its root-mean-square error in a change, were: density 3% low and 4% (32 cases, and 1 with no value); Young's modulus 14% low and 20% (32 cases); index 7% high and 11% (18 cases); dielectric constant κ 4% high and 24% (8 cases, and 2 with no value); Tauc gap 22% low and 29% (27 cases). Over amorphous materials of all sorts, they were 1% high and 2% for 50 bond lengths, and 1% high and 13% for 53 coordination numbers. Between like materials the Tauc gap did no better than predicting no change. There were too few cases to judge dielectric constant κ. No formation energy or thermal conductivity was compared.", "properties": {"density": {"bar": "met", "least_change_taken_as_resolved": "10%"}, "Young's modulus": {"bar": "missed, with an error in a change of 20%, against a bar of 13% and 44% for predicting no change", "least_change_taken_as_resolved": "22%"}, "refractive index": {"bar": "missed, with an error in a change of 11%, against a bar of 3.5% and 22% for predicting no change", "least_change_taken_as_resolved": "13%"}, "mean bond length": {"bar": "missed, with an error in a change of 2.7% among films, against a bar of 2% and 22% for predicting no change", "least_change_taken_as_resolved": "4%"}, "mean coordination number": {"bar": "missed, with an error in a change of 13% (15% among films), against a bar of 10% and 69% for predicting no change", "least_change_taken_as_resolved": "17%"}}, "failed": {"Tauc gap, between like materials": "an error in a change of 29%, against a bar of 9% and 24% for predicting no change"}}, "atoms_in_the_cell": {"As": 18, "Ge": 16, "Se": 69}, "density_g_per_cm3": 4.285, "youngs_modulus_gpa": 13.2, "mean_coordination": 2.505, "mean_bond_length_angstrom": 2.401, "formation_energy_ev_per_atom": -0.111, "static_dielectric_constant": 9.693, "refractive_index": 2.62, "tauc_gap_ev": 1.71, "bulk_modulus_gpa": 12.444, "shear_modulus_gpa": 4.988, "electronic_dielectric_constant": 6.72, "hse06_gap_between_levels_at_gamma_ev": 1.44, "failures": [], "structure_from_the_learned_potential": {"cubic_cell_side_angstrom": 14.467, "positions_angstrom": {"As": [[10.47, 8.828, 0.588], [10.777, 1.476, 14.432], [11.208, 2.437, 5.832], [2.474, 14.423, 8.611], [13.01, 5.259, 7.84], [0.523, 6.653, 1.314], [10.538, 14.45, 10.951], [2.639, 11.987, 9.057], [2.015, 6.494, 7.191], [4.671, 0.207, 1.025], [5.867, 13.419, 10.674], [9.102, 8.291, 4.514], [8.55, 8.724, 13.129], [5.564, 0.216, 7.205], [13.026, 10.588, 8.656], [9.226, 2.888, 2.929], [2.317, 10.997, 4.571], [2.702, 2.379, 2.646]], "Ge": [[14.098, 12.389, 11.067], [2.252, 7.082, 10.557], [3.587, 6.854, 13.956], [9.028, 6.322, 10.475], [6.521, 10.789, 14.34], [13.493, 1.31, 12.034], [10.104, 8.657, 7.958], [13.425, 12.408, 4.438], [13.686, 10.847, 1.395], [5.214, 3.992, 5.891], [6.829, 5.309, 12.281], [2.892, 10.425, 0.796], [7.339, 11.19, 3.631], [0.84, 3.846, 10.415], [7.685, 5.969, 7.315], [2.466, 5.316, 4.066]], "Se": [[4.56, 1.047, 3.305], [14.327, 7.114, 10.636], [7.638, 12.129, 1.438], [10.784, 7.837, 10.114], [1.989, 12.508, 11.326], [6.677, 13.19, 4.822], [6.799, 8.476, 0.269], [13.057, 0.967, 6.335], [9.025, 0.569, 9.161], [9.026, 4.676, 8.789], [6.8, 7.192, 10.805], [8.013, 10.977, 12.495], [3.587, 8.32, 12.09], [9.223, 5.375, 12.628], [6.235, 4.916, 3.94], [11.359, 11.006, 0.899], [6.681, 2.155, 6.429], [1.001, 12.738, 5.57], [6.215, 1.82, 0.097], [12.551, 4.404, 5.63], [8.763, 14.131, 4.221], [11.84, 13.472, 5.835], [10.299, 7.402, 2.536], [12.182, 1.526, 10.075], [12.787, 5.901, 0.709], [7.762, 8.34, 7.74], [0.224, 3.544, 8.149], [0.299, 5.069, 3.138], [7.717, 13.085, 9.168], [5.401, 9.793, 6.116], [4.6, 0.782, 9.528], [9.352, 1.391, 12.503], [13.389, 12.987, 8.886], [2.888, 3.545, 5.664], [14.259, 9.301, 3.109], [12.214, 7.72, 13.811], [4.868, 2.281, 12.619], [8.361, 5.169, 5.208], [12.766, 10.147, 4.715], [2.888, 7.396, 5.097], [10.965, 7.634, 6.001], [13.277, 13.602, 12.941], [9.708, 3.522, 0.684], [8.301, 0.777, 2.189], [3.309, 0.36, 6.368], [10.66, 10.947, 8.167], [5.516, 5.408, 14.245], [5.385, 5.537, 7.68], [2.724, 8.351, 8.602], [6.44, 3.2, 11.171], [4.344, 11.424, 13.619], [3.946, 4.585, 2.363], [5.837, 9.354, 3.843], [13.658, 5.069, 11.608], [13.139, 10.248, 11.084], [1.277, 1.77, 11.465], [4.152, 11.769, 5.975], [2.62, 1.381, 0.454], [0.756, 10.281, 14.131], [14.192, 7.083, 6.74], [9.499, 10.67, 4.437], [13.75, 13.095, 2.184], [11.439, 2.126, 3.466], [4.922, 11.485, 9.608], [3.638, 8.245, 1.478], [12.801, 2.724, 13.763], [3.002, 4.838, 10.547], [3.095, 12.03, 2.509], [1.685, 5.47, 14.004]]}}, "structure_relaxed_by_dft": {"cubic_cell_side_angstrom": 14.557, "positions_angstrom": {"As": [[11.063, 9.066, 1.406], [10.806, 1.53, 14.437], [11.53, 2.362, 5.716], [2.116, 0.014, 8.674], [13.182, 5.282, 7.693], [0.6, 6.73, 1.066], [10.447, 0.068, 10.881], [2.485, 12.119, 9.157], [2.152, 6.527, 7.226], [4.372, 0.258, 0.925], [5.633, 13.852, 10.732], [9.194, 8.039, 4.395], [9.052, 8.434, 0.074], [5.11, 0.253, 7.188], [13.045, 10.639, 8.695], [9.331, 2.819, 2.935], [2.386, 10.809, 4.596], [2.652, 2.465, 2.718]], "Ge": [[14.035, 12.489, 11.154], [2.347, 7.142, 10.601], [3.744, 6.949, 14.028], [9.127, 6.332, 10.423], [6.724, 10.677, 0.325], [13.427, 1.412, 11.948], [10.193, 8.636, 7.863], [13.513, 12.274, 4.419], [13.835, 11.132, 1.144], [5.218, 4.009, 5.884], [6.909, 5.412, 12.271], [3.027, 10.456, 0.829], [7.501, 11.229, 3.817], [0.8, 3.945, 10.427], [7.754, 5.941, 7.313], [2.6, 5.464, 4.016]], "Se": [[4.426, 0.939, 3.258], [14.521, 7.242, 10.527], [6.91, 12.462, 1.856], [10.862, 7.894, 10.047], [1.848, 12.594, 11.45], [7.357, 13.125, 5.314], [7.087, 8.682, 1.528], [13.396, 0.869, 6.058], [8.838, 0.883, 9.246], [9.229, 4.712, 8.697], [6.888, 7.155, 10.643], [8.404, 10.431, 13.268], [3.698, 8.384, 12.128], [9.311, 5.286, 12.519], [6.341, 4.856, 3.951], [11.851, 11.149, 14.488], [6.462, 1.988, 6.347], [0.908, 12.315, 5.741], [5.954, 1.961, 0.217], [12.876, 4.328, 5.486], [9.171, 14.173, 4.256], [12.073, 13.464, 5.896], [10.162, 6.859, 2.572], [12.098, 1.624, 9.985], [12.964, 5.882, 0.531], [7.836, 8.336, 7.663], [0.221, 3.532, 8.168], [0.424, 5.358, 3.081], [7.427, 13.58, 9.114], [5.467, 10.125, 6.551], [4.25, 0.981, 9.494], [9.315, 1.374, 12.567], [13.533, 13.026, 8.885], [2.863, 3.654, 5.631], [14.374, 9.44, 2.774], [12.281, 7.925, 14.153], [4.617, 2.664, 12.913], [8.427, 5.009, 5.267], [12.838, 9.997, 4.469], [3.174, 7.438, 5.209], [11.064, 7.524, 5.97], [13.14, 13.825, 12.921], [9.67, 3.528, 0.682], [8.377, 0.702, 2.28], [2.833, 0.56, 6.435], [10.725, 10.96, 7.968], [5.866, 5.837, 14.34], [5.48, 5.441, 7.766], [2.823, 8.407, 8.631], [6.263, 3.254, 11.381], [4.651, 11.132, 13.771], [4.027, 4.576, 2.338], [5.985, 9.457, 4.356], [13.784, 5.278, 11.588], [12.896, 10.43, 11.142], [1.161, 1.89, 11.558], [3.979, 11.896, 6.1], [2.366, 1.563, 0.493], [0.995, 10.561, 14.142], [14.444, 7.09, 6.622], [9.738, 10.454, 3.908], [13.899, 13.233, 2.301], [11.594, 2.076, 3.335], [4.798, 11.825, 9.724], [3.592, 8.229, 1.529], [12.702, 2.882, 13.633], [3.002, 4.863, 10.479], [3.114, 12.004, 2.607], [1.903, 5.459, 14.003]]}}, "run_times": ["melt and quench on a learned NEP in LAMMPS, and an anneal on PET-MAD-S 1.6, 6 runs (97 to 103 atoms): 1,242 to 1,431 s each on 4 vCPUs (AMD EPYC).", "r²SCAN+rVV10 relaxation in VASP, 6 runs (97 to 103 atoms): 493 to 4,896 s each on 16 vCPUs (AMD EPYC, Intel Xeon).", "r²SCAN response to a field in VASP, 4 runs (97 to 103 atoms): 1,890 to 2,757 s each on 16 vCPUs (AMD EPYC).", "r²SCAN+rVV10 force constants in VASP, 4 runs (97 to 103 atoms): 603 to 766 s each on 16 vCPUs (AMD EPYC, Intel Xeon).", "r²SCAN+rVV10 elastic constants in VASP, 6 runs (97 to 103 atoms): 705 to 1,180 s each on 16 vCPUs (AMD EPYC, Intel Xeon).", "HSE06 levels in VASP, 4 runs (97 to 103 atoms): 211 to 236 s each on 16 vCPUs (AMD EPYC, Intel Xeon).", "r²SCAN optical spectrum in VASP, 4 runs (97 to 103 atoms): 424 to 790 s each on 16 vCPUs (AMD EPYC, Intel Xeon)."]}